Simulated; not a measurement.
{"formula": "Mn3VO8", "space_group": "Cmc2_1", "property": "effective masses", "method": {"name": "r²SCAN+U without spin–orbit coupling or phonons, as the bare bands' conductivity masses, averaged over each edge's carriers at 300 K", "program": "The DFT code and BoltzTraP2 26.3.1"}, "notes": ["A carrier's mass is the harmonic mean over directions.", "The distance to the next band is the least at one k-point, among the states within 0.1 eV of the edge.", "The moments are held in their order, which a real crystal may have lost at 300 K. Another order, even of nearly the same energy, can halve or double a heavy mass.", "These masses can depend strongly on the U, and with the same U two codes differed by a quarter in one of our tests. Real carriers in such a crystal may hop as small polarons, which are left out.", "The remaining notes are on the crystal's structure and ground state.", "In our tests on oxides, the gap in r²SCAN with a U missed measured ones by 0.5 eV on average, and was about as often too wide as too narrow.", "r²SCAN+U can choose the wrong magnetic order, or give one to a crystal that really has none.", "With a U, an order of the d orbitals can distort a crystal far more than it really does."], "caution": "Some of these results are doubtful; see the notes after them.", "structure": {"cell": {"a": 5.672, "b": 9.836, "c": 8.81}, "sites": [["Mn", "4a", 0, 0.1667, 0], ["Mn", "8b", 0.2478, 0.4148, 0.0019], ["V", "4a", 0, 0.3347, 0.7199], ["O", "4a", 0, 0.0015, 0.3967], ["O", "4a", 0, 0.169, 0.6137], ["O", "4a", 0, 0.3316, 0.1114], ["O", "4a", 0, 0.4789, 0.8781], ["O", "8b", 0.2192, 0.26, 0.8765], ["O", "8b", 0.2481, 0.4169, 0.6141]], "relaxed_in": "r²SCAN+U (U = 1.7 eV on Mn and 1 eV on V)", "starting_structure": "a calculated one from the Materials Project"}, "values": {"electron_mass_mₑ": 8.5, "electron_masses_by_direction_mₑ": {"along c": 5.6, "along a": 7.9, "along b": 21}, "electron_density_of_states_mass_mₑ": 11, "effective_density_of_conduction_states_at_300_K_per_cm3": 9.6e+20, "distance_to_the_next_conduction_band_of_its_spin_eV": 0.0, "hole_mass_mₑ": 13, "hole_masses_by_direction_mₑ": {"along a": 10, "along c": 10, "along b": 29}, "hole_density_of_states_mass_mₑ": 15, "effective_density_of_valence_states_at_300_K_per_cm3": 1.5e+21, "distance_to_the_next_valence_band_of_its_spin_eV": 0.0}, "ground_state": {"method": "r²SCAN+U", "program": "dft", "energy_above_hull_meV_per_atom": 75, "magnetic_order": "antiferromagnetic"}, "notes_on_the_results": {"notes": ["HSE06 puts a band edge in another valley, so the masses may differ from these.", "The gap of these bands, 0.96 eV, is well under HSE06's, 2.25, but HSE06 can overstate the gaps of such compounds, so either may be the nearer.", "The magnetic cell is twice as large as the crystal's primitive cell. That folds the bands, so the next band can be the same one, brought from another wavevector.", "The remaining notes are on the crystal's structure and ground state.", "The crystal's structure is within 0.1 Å of space group P6_3mc.", "The crystal's relaxation began in space group P6_3mc with 24 atoms in the primitive cell, and didn't keep that symmetry.", "Learned potentials relaxed some other structures of this formula and put them higher, and DFT didn't calculate them, so one may still be lower."], "on_the_method": {"known_error": "We have no test on magnets or on bands as narrow as its electrons' and holes', whose masses depend strongly on the functional and the U, and whose real carriers often hop as small polarons."}}, "run_times": {"this_property": ["r²SCAN+U single point with band energies, 6 runs (48 atoms, 90 k-points, spin-polarised): from 40 s (bands at 1 k-point) to 8.2 min (bands at 320 k-points) on 16 vCPUs (AMD EPYC), summing to 25 min.", "BoltzTraP2, band interpolation and Boltzmann transport (48 atoms, 16 bands, 307 irreducible k-points): 5 s on 4 vCPUs (Intel Xeon).", "Together these used 6.7 vCPU-hours."]}}